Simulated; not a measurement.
{"formula": "La2CuIn7", "space_group": "P4mm", "property": "optical response and colour of a metal", "method": {"name": "r²SCAN", "program": "dft", "known_error": "In our tests on 21 metals, its reflectance near 633 nm missed the measured one by 4 percentage points in the median, but by 19 to 28 in copper, TiN and AuAl₂, and in an earlier test by 38 in VN."}, "notes": ["The spectrum is that of independent particles, without local fields or spin–orbit coupling. The free electrons' damping isn't calculated, but taken as 0.1 eV. The transitions between bands are smeared by 0.1 eV, and their lifetimes, which would smooth peaks and dips, are left out.", "A reflectance is a flat surface's at normal incidence, and the colour is that of its mirror reflection in daylight. They and ε are means over polarisations. The film is free-standing and has that mean ε, and the sunlight is AM1.5G. The sphere is far smaller than the wavelength, and a value for a range is a mean over photon energy.", "r²SCAN misplaces the f levels of La, so the transitions from or to them are unreliable.", "The lowest plasmon is taken as the first energy at which ε₁ rises through zero with an ε₂ under 2, or under 5 if that zero is sharp. The strongest peak of energy loss can lie far higher. Over 8 eV ε₁ often grazes zero, so the plasmon can be many eV wide, and another zero could have counted. Its energy hasn't been tested against measurement."], "values": {"unscreened_plasma_energy_of_free_electrons_eV": 3.32, "least_unscreened_plasma_energy_over_polarisations_eV": 2.18, "polarisation_of_plasmon_and_onset": "across c", "lowest_plasmon_eV": 11.59, "interband_onset_eV": null, "reflectance_percent": {"450 nm": 64, "550 nm": 62, "633 nm": 62, "650 nm": 62}, "permittivity_at_633_nm": {"ε1": -5.0, "ε2": 28}, "interband_ε2": {"0.5 eV": 77, "0.75 eV": 61, "1 eV": 52, "1.25 eV": 38, "1.5 eV": 30, "2 eV": 27, "3 eV": 15, "5 eV": 5.0}, "plasmonic_quality_−ε1/ε2_at_633_nm": 0.18, "colour_CIELAB": {"L*": 83, "a*": 0, "b*": -1, "C*": 1}, "sunlight_absorbed_by_an_opaque_piece_percent": 35, "daylight_through_a_10_nm_film_percent": 17, "width_of_hyperbolic_range_eV": 0.0, "absorption_of_a_small_sphere_in_water_um2_per_um3": {"400 to 700 nm": 12, "700 to 1350 nm": 4.1}, "mean_interband_ε2_from_800_to_2500_nm": 50}, "structure": {"cell": {"a": 4.696, "c": 11.704}, "sites": [["La", "1a", 0, 0, 0], ["La", "1b", 0.5, 0.5, 0.4854], ["Cu", "1a", 0, 0, 0.3618], ["In", "1a", 0, 0, 0.5757], ["In", "1b", 0.5, 0.5, 0.1081], ["In", "1b", 0.5, 0.5, 0.8757], ["In", "2c", 0.5, 0, 0.2593], ["In", "2c", 0.5, 0, 0.7304]], "relaxed_in": "r²SCAN", "starting_structure": "a guess, made by putting other elements into another crystal's structure, and relaxing or resizing it with learned potentials"}, "ground_state": {"method": "r²SCAN", "program": "dft", "energy_above_hull_meV_per_atom": 55, "magnetic_order": "none"}, "notes_on_the_results": {"notes": ["The free electrons' plasma energy is 3.32 eV (3.8 across c and 2.2 along c). The plasmon is given for light polarised across c, where the crystal conducts best. With the transitions between bands, the lowest plasmon lies at 11.59 eV, where that polarisation's ε₁ rises through zero and ε₂, with the free electrons' part, is 0.24.", "For light polarised across c, the ε₂ of the transitions between bands is already over 1 at 0.3 eV, the lowest energy that is looked at, so no onset is given. A clear window, in which it stays under 1 just above the plasmon, is looked for only where the plasmon lies under 5 eV.", "At 633 nm, depending on the polarisation, it reflects 63% across c and 61% along c, a contrast of 2 points.", "The absorption of a small sphere of it in water has no strong, clear peak between 0.5 and 5 eV, but rises to 86 μm² per μm³ by 5 eV. The sphere's plasmon needs ε₁ near −3.5 and a small ε₂.", "From 0.3 eV, the lowest energy that is looked at, to 1.05 eV, ε₁ is negative for one polarisation and positive for another. But to count as hyperbolic it has to be larger in size than ε₂ in both, and no such range is 0.05 eV wide. Within that stretch it comes nearest at 0.52 eV, where ε is −38 + 90i across c and 27 + 65i along c."]}, "run_times": {"this_property": ["r²SCAN single point with independent-particle optics (10 atoms, 256 k-points, 128-point k-mesh for the optics, 163 bands, k·p interpolation between the k-points): 2.0 min on 4 vCPUs (AMD EPYC)."]}}